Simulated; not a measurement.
{"formula": "BaSO4", "space_group": "Pnma", "property": "the electronic and static permittivities, Born charges and optical vibrations at Γ", "method": {"name": "the dielectric response, starting from the crystal as relaxed in r²SCAN+D4", "program": "our DFT code", "run_in": "r²SCAN+D4", "as_run": ["Our DFT code calculated the response to a field by perturbation theory in r²SCAN, and the vibrations at Γ from displacements in r²SCAN+D4, for the relaxed crystal."], "by_quantity": ["birefringence: r²SCAN, of the electrons alone, at long wavelengths; in size", "electronic permittivity: r²SCAN", "refractive index: r²SCAN, of the electrons alone, at long wavelengths"], "in_general": "Perturbation theory gives the electronic permittivity and, except in most magnets, the Born charges. Where it can't take the ground state's functional, another stands in. Harmonic vibrations give the ions' part. Against measurements, r²SCAN's electronic permittivity was typically 5% off (HSE06's 2%), at worst 31% high or 66% low, and the top frequency 3%. Across 120 crystals, r²SCAN's static permittivity was typically 4% off below 20, and 21% above. Our DFT code gives the electrons' response and force constants. A repeat uses VASP. Our own scripts take slopes where runs give only forces or Berry phases, impose symmetry and sum rules, find the modes, and apply Gonze and Lee's formulas."}, "notes": ["Our DFT code calculated the response to a field by perturbation theory in r²SCAN, and the vibrations at Γ from displacements in r²SCAN+D4, for the relaxed crystal."], "values": {"electronic_permittivity": "2.75 (in r²SCAN)", "static_permittivity": 10.5, "refractive_index": "1.658 (in r²SCAN)", "birefringence": "0.015 (in r²SCAN)", "lowest_optical_vibration_at_Γ_in_cm⁻¹": 52, "highest_vibration_at_Γ_without_the_longitudinal_shift_in_cm⁻¹": 1226, "highest_vibration_at_Γ_with_the_longitudinal_shift_in_cm⁻¹": 1239}, "structure": {"cell": {"a": 8.872, "b": 5.428, "c": 7.147}, "sites": [["Ba", "4c", 0.184, 0.25, 0.1583], ["S", "4c", 0.0641, 0.25, 0.6907], ["O", "4c", 0.1868, 0.25, 0.5506], ["O", "4c", 0.414, 0.25, 0.8955], ["O", "8d", 0.0809, 0.0282, 0.8121]], "relaxed_in": "r²SCAN+D4", "starting_structure": "a measured one from the Crystallography Open Database"}, "notes_on_the_results": {"notes": ["Electronic permittivity ε∞, with the ions held: 2.78 along a, 2.73 along b and 2.73 along c, with a mean of 2.75. Well below the gap and above the vibrations, the mean gives a refractive index of 1.658, and the birefringence is 0.015.", "Born charges in e, as means over directions: Ba +2.78, S +3.50, O1 −1.54 (principal values −2.29, −1.23 and −1.12), O2 −1.50 (principal values −2.45, −1.06 and −0.99), O3 −1.62 (principal values −2.30, −1.32 and −1.24).", "Static permittivity, with the ions free and the cell held: 8.30 along a, 14.7 along b and 8.34 along c, with a mean of 10.5. Of the 7.70 that the ions add to the mean, 3.29 comes from the vibration at 69 cm⁻¹ (kinetic energy 65% O, 25% Ba and 10% S), 0.80 from that at 109 cm⁻¹ (54% Ba and 39% O) and 0.73 from that at 85 cm⁻¹ (59% O and 38% Ba). The polar vibrations' mean frequency, weighted by what each adds and taken over inverse squares, is 89 cm⁻¹.", "Optical vibrations at Γ, without the longitudinal shift, run from 52 to 1226 cm⁻¹, and number 69. The lowest one's kinetic energy is 52% Ba and 40% O, and the highest one's 55% O and 45% S. With the field that a long polar wave brings, the highest frequency in any direction is 1239 cm⁻¹."]}, "run_times": {"this_calculation": ["Our DFT code, r²SCAN+D4 finite-difference Γ-point phonons with their ground state (24 atoms, 36 k-points): 4.7 min on 16 vCPUs (Intel Xeon).", "Our DFT code, r²SCAN DFPT permittivity and Born charges with their ground state (24 atoms, 36 k-points): 2.5 min on 16 vCPUs (AMD EPYC).", "Together these used 1.9 vCPU-hours."]}}